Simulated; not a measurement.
{"material": "Zn₀.₈₇₅Cd₀.₁₂₅Se/Ge on GaAs(110)", "family": "junctions between semiconductors of different families", "design": {"substrate": "GaAs", "face": "110", "first": "Zn0.875Cd0.125Se", "second": "Ge"}, "junction": "Zn₀.₈₇₅Cd₀.₁₂₅Se/Ge on GaAs(110)", "substrate": "GaAs", "face": "110", "method": "VASP. Each layer is strained to the substrate's lattice and relaxed in r²SCAN+rVV10. Its band edges are HSE06's, plus the shift that spin–orbit coupling gives the valence edge in r²SCAN. A superlattice of the two, relaxed in r²SCAN, lines them up. An alloy's conduction edge is the centre of its lowest unfolded valley. Its valence edge comes from the centre of its cell's three top levels, split again by the standard three-band formula, with its parents' calculated splitting under this strain and the cell's own strength of spin–orbit coupling.", "check_against_measurements": {"summary": "Against 14 measured junctions between families, the barrier for holes missed by 0.38 eV on average and by up to 0.75. Ten have germanium or its tin alloy as one side, six of them from one laboratory, and all ten steps came out too large in size. Only two join a III–V to a II–VI, and both came out about 0.2 eV too small. The other two, with silicon and copper chloride, came out 0.6 eV too small, and silicon-rich layers were left out of these rules after that was seen. Ten were measured on (001), where the offset depends on the interface's make-up, and all were calculated on (110). Barriers for electrons missed by 0.34 on average, their changes were no better than predicting none, and the gaps weren't scored.", "properties": {"barrier for holes": {"bar": "missed, with values 0.38 eV off on average against a bar of 0.34, though its error in a change is 0.17 where predicting no change has 0.49", "least_change_taken_as_resolved": "0.65 eV"}}, "failed": {"barrier for electrons": "an error in a change of 0.34 eV, against a bar of 0.17 and 0.33 for predicting no change"}}, "limits": "The atoms are at rest and the interfaces abrupt. Each layer is taken as coherent and uniform, whether or not it could be grown so. This method's gaps are mostly too small, by up to about 0.3 eV in cubic III–V compounds, 0.5 in cubic II–VI ones and 0.9 in ZnO, so it can close a narrow gap that is really open. Real interfaces between families mix and dope each other, which is left out. Against the centre of the top levels in cells of 256 atoms, in r²SCAN without spin–orbit coupling, an alloy's valence edge was mostly within 0.04 eV, but up to 0.12 too low in alloys of very unlike anions, whose highest, partly localised level lay up to 0.18 above it. The small cell also mixes the valleys, so the conduction edge can lie 0.3 eV above the cell's lowest level, and is then uncertain by about 0.1.", "definition": "A barrier is the step in energy that a carrier meets in passing from the first layer into the second, as the mean of the superlattice's two interfaces. For electrons it is the second layer's conduction edge less the first's, and for holes the first layer's valence edge less the second's.", "barriers_eV": {"HSE06": {"electrons": 0.031, "holes": -1.477}, "HSE06 with spin–orbit coupling": {"electrons": 0.031, "holes": -1.463}}, "alignment_as_calculated": "of type II, with electrons in the first layer and holes in the second, whose edges lie 0.68 eV apart, though its smaller barrier is near enough to zero for the method's error to change the type", "first_layer": {"material": "Zn0.875Cd0.125Se", "cell": "one special quasirandom structure of 32 atoms", "unstrained_a_by_Vegards_law_A": 5.706, "mean_strain_in_plane_percent": -0.96, "strain_along_growth_axis_percent": 0.8, "mean_tensile_stress_in_plane_GPa": -1.1, "mean_bond_lengths_A": {"Cd–Se": 2.597, "Zn–Se": 2.444}, "band_gap_eV": {"HSE06": 2.253, "HSE06 with spin–orbit coupling": 2.143}, "HSE06_valleys_above_conduction_edge_eV": {"Γ": [0.0], "L": [1.36, 1.37, 1.22, 1.23], "X": [1.53, 1.52, 1.43], "Δ": [1.65, 1.65, 1.54]}, "splitting_of_top_two_valence_bands_from_its_parents_under_this_strain_eV": 0.063, "small_cells_own_highest_level_above_the_valence_edge_eV": -0.001, "structure_before_relaxing": {"cell_A": [[7.992, 0.0, 0.0], [0.0, 11.302, 0.0], [0.0, 0.0, 8.117]], "symbols": ["Zn", "Se", "Zn", "Se", "Zn", "Se", "Zn", "Se", "Zn", "Se", "Zn", "Se", "Zn", "Se", "Zn", "Se", "Zn", "Se", "Zn", "Se", "Cd", "Se", "Zn", "Se", "Zn", "Se", "Zn", "Se", "Zn", "Se", "Cd", "Se"], "positions_A": [[0.0, 0.0, 1.015], [0.0, 1.413, 3.044], [1.998, 2.826, 3.044], [1.998, 4.238, 1.015], [0.0, 0.0, 5.073], [0.0, 1.413, 7.102], [1.998, 2.826, 7.102], [1.998, 4.238, 5.073], [0.0, 5.651, 1.015], [0.0, 7.064, 3.044], [1.998, 8.476, 3.044], [1.998, 9.889, 1.015], [0.0, 5.651, 5.073], [0.0, 7.064, 7.102], [1.998, 8.476, 7.102], [1.998, 9.889, 5.073], [3.996, 0.0, 1.015], [3.996, 1.413, 3.044], [5.994, 2.826, 3.044], [5.994, 4.238, 1.015], [3.996, 0.0, 5.073], [3.996, 1.413, 7.102], [5.994, 2.826, 7.102], [5.994, 4.238, 5.073], [3.996, 5.651, 1.015], [3.996, 7.064, 3.044], [5.994, 8.476, 3.044], [5.994, 9.889, 1.015], [3.996, 5.651, 5.073], [3.996, 7.064, 7.102], [5.994, 8.476, 7.102], [5.994, 9.889, 5.073]]}, "structure_after_relaxing": {"cell_A": [[7.992, 0.0, 0.0], [0.0, 11.302, 0.0], [0.0, 0.0, 8.134]], "symbols": ["Zn", "Se", "Zn", "Se", "Zn", "Se", "Zn", "Se", "Zn", "Se", "Zn", "Se", "Zn", "Se", "Zn", "Se", "Zn", "Se", "Zn", "Se", "Cd", "Se", "Zn", "Se", "Zn", "Se", "Zn", "Se", "Zn", "Se", "Cd", "Se"], "positions_A": [[0.025, 0.04, 1.034], [0.014, 1.437, 3.049], [1.976, 2.867, 3.032], [1.986, 4.23, 1.025], [0.028, 0.043, 5.064], [0.001, 1.405, 7.116], [1.974, 2.856, 7.135], [2.001, 4.196, 5.074], [0.017, 5.636, 1.034], [0.004, 7.019, 3.039], [1.982, 8.454, 3.031], [1.996, 9.877, 1.018], [0.019, 5.617, 5.06], [0.094, 6.929, 7.119], [1.975, 8.455, 7.142], [1.894, 9.78, 5.088], [3.97, 0.032, 1.038], [3.991, 1.532, 2.945], [6.021, 2.873, 3.031], [6.005, 4.262, 1.016], [3.965, 0.048, 5.075], [3.998, 1.504, 7.231], [6.02, 2.867, 7.135], [5.994, 4.227, 5.082], [3.977, 5.637, 1.038], [3.996, 7.05, 3.049], [6.014, 8.442, 3.025], [5.993, 9.979, 1.13], [3.98, 5.629, 5.061], [3.89, 6.955, 7.117], [6.0, 8.471, 7.145], [6.098, 9.881, 4.97]]}}, "second_layer": {"material": "Ge", "cell": "four atoms", "unstrained_a_by_Vegards_law_A": 5.65, "mean_strain_in_plane_percent": 0.02, "strain_along_growth_axis_percent": 0.04, "mean_tensile_stress_in_plane_GPa": -0.0, "mean_bond_lengths_A": {"Ge–Ge": 2.447}, "band_gap_eV": {"HSE06": 0.806, "HSE06 with spin–orbit coupling": 0.711}, "HSE06_valleys_above_conduction_edge_eV": {"L": [0.0, 0.0, -0.0, -0.0], "Γ": [0.08], "Δ": [0.24, 0.24, 0.24], "X": [0.44, 0.44, 0.44]}, "r2SCAN_splitting_of_top_two_valence_bands_eV": 0.002, "structure_before_relaxing": {"cell_A": [[3.996, 0.0, 0.0], [0.0, 5.651, 0.0], [0.0, 0.0, 3.995]], "symbols": ["Ge", "Ge", "Ge", "Ge"], "positions_A": [[0.0, 0.0, 0.999], [0.0, 1.413, 2.996], [1.998, 2.826, 2.996], [1.998, 4.238, 0.999]]}, "structure_after_relaxing": {"cell_A": [[3.996, 0.0, 0.0], [0.0, 5.651, 0.0], [0.0, 0.0, 3.997]], "symbols": ["Ge", "Ge", "Ge", "Ge"], "positions_A": [[0.0, 0.0, 0.999], [-0.0, 1.413, 2.998], [1.998, 2.826, 2.998], [1.998, 4.238, 0.999]]}}, "superlattice_before_relaxing": {"cell_A": [[7.992, 0.0, 0.0], [0.0, 11.302, 0.0], [0.0, 0.0, 32.256]], "symbols": ["Zn", "Se", "Zn", "Se", "Zn", "Se", "Zn", "Se", "Zn", "Se", "Zn", "Se", "Zn", "Se", "Zn", "Se", "Zn", "Se", "Zn", "Se", "Cd", "Se", "Zn", "Se", "Zn", "Se", "Zn", "Se", "Zn", "Se", "Cd", "Se", "Zn", "Se", "Zn", "Se", "Zn", "Se", "Zn", "Se", "Zn", "Se", "Zn", "Se", "Zn", "Se", "Zn", "Se", "Zn", "Se", "Zn", "Se", "Cd", "Se", "Zn", "Se", "Zn", "Se", "Zn", "Se", "Zn", "Se", "Cd", "Se", "Ge", "Ge", "Ge", "Ge", "Ge", "Ge", "Ge", "Ge", "Ge", "Ge", "Ge", "Ge", "Ge", "Ge", "Ge", "Ge", "Ge", "Ge", "Ge", "Ge", "Ge", "Ge", "Ge", "Ge", "Ge", "Ge", "Ge", "Ge", "Ge", "Ge", "Ge", "Ge", "Ge", "Ge", "Ge", "Ge", "Ge", "Ge", "Ge", "Ge", "Ge", "Ge", "Ge", "Ge", "Ge", "Ge", "Ge", "Ge", "Ge", "Ge", "Ge", "Ge", "Ge", "Ge", "Ge", "Ge", "Ge", "Ge", "Ge", "Ge", "Ge", "Ge", "Ge", "Ge"], "positions_A": [[0.025, 0.04, 1.034], [0.014, 1.437, 3.049], [1.976, 2.867, 3.032], [1.986, 4.23, 1.025], [0.028, 0.043, 5.064], [0.001, 1.405, 7.116], [1.974, 2.856, 7.135], [2.001, 4.196, 5.074], [0.017, 5.636, 1.034], [0.004, 7.019, 3.039], [1.982, 8.454, 3.031], [1.996, 9.877, 1.018], [0.019, 5.617, 5.06], [0.094, 6.929, 7.119], [1.975, 8.455, 7.142], [1.894, 9.78, 5.088], [3.97, 0.032, 1.038], [3.991, 1.532, 2.945], [6.021, 2.873, 3.031], [6.005, 4.262, 1.016], [3.965, 0.048, 5.075], [3.998, 1.504, 7.231], [6.02, 2.867, 7.135], [5.994, 4.227, 5.082], [3.977, 5.637, 1.038], [3.996, 7.05, 3.049], [6.014, 8.442, 3.025], [5.993, 9.979, 1.13], [3.98, 5.629, 5.061], [3.89, 6.955, 7.117], [6.0, 8.471, 7.145], [6.098, 9.881, 4.97], [0.025, 0.04, 9.168], [0.014, 1.437, 11.183], [1.976, 2.867, 11.166], [1.986, 4.23, 9.159], [0.028, 0.043, 13.198], [0.001, 1.405, 15.25], [1.974, 2.856, 15.269], [2.001, 4.196, 13.209], [0.017, 5.636, 9.169], [0.004, 7.019, 11.174], [1.982, 8.454, 11.165], [1.996, 9.877, 9.152], [0.019, 5.617, 13.194], [0.094, 6.929, 15.253], [1.975, 8.455, 15.276], [1.894, 9.78, 13.222], [3.97, 0.032, 9.172], [3.991, 1.532, 11.079], [6.021, 2.873, 11.165], [6.005, 4.262, 9.15], [3.965, 0.048, 13.21], [3.998, 1.504, 15.365], [6.02, 2.867, 15.27], [5.994, 4.227, 13.216], [3.977, 5.637, 9.172], [3.996, 7.05, 11.183], [6.014, 8.442, 11.159], [5.993, 9.979, 9.265], [3.98, 5.629, 13.195], [3.89, 6.955, 15.251], [6.0, 8.471, 15.279], [6.098, 9.881, 13.104], [0.0, 0.0, 17.268], [0.0, 1.413, 19.266], [1.998, 2.826, 19.266], [1.998, 4.238, 17.268], [0.0, 0.0, 21.265], [0.0, 1.413, 23.263], [1.998, 2.826, 23.263], [1.998, 4.238, 21.265], [0.0, 0.0, 25.261], [0.0, 1.413, 27.26], [1.998, 2.826, 27.26], [1.998, 4.238, 25.261], [0.0, 0.0, 29.258], [0.0, 1.413, 31.257], [1.998, 2.826, 31.257], [1.998, 4.238, 29.258], [0.0, 5.651, 17.268], [0.0, 7.064, 19.266], [1.998, 8.477, 19.266], [1.998, 9.889, 17.268], [0.0, 5.651, 21.265], [0.0, 7.064, 23.263], [1.998, 8.477, 23.263], [1.998, 9.889, 21.265], [0.0, 5.651, 25.261], [0.0, 7.064, 27.26], [1.998, 8.477, 27.26], [1.998, 9.889, 25.261], [0.0, 5.651, 29.258], [0.0, 7.064, 31.257], [1.998, 8.477, 31.257], [1.998, 9.889, 29.258], [3.996, 0.0, 17.268], [3.996, 1.413, 19.266], [5.994, 2.826, 19.266], [5.994, 4.238, 17.268], [3.996, 0.0, 21.265], [3.996, 1.413, 23.263], [5.994, 2.826, 23.263], [5.994, 4.238, 21.265], [3.996, 0.0, 25.261], [3.996, 1.413, 27.26], [5.994, 2.826, 27.26], [5.994, 4.238, 25.261], [3.996, 0.0, 29.258], [3.996, 1.413, 31.257], [5.994, 2.826, 31.257], [5.994, 4.238, 29.258], [3.996, 5.651, 17.268], [3.996, 7.064, 19.266], [5.994, 8.477, 19.266], [5.994, 9.889, 17.268], [3.996, 5.651, 21.265], [3.996, 7.064, 23.263], [5.994, 8.477, 23.263], [5.994, 9.889, 21.265], [3.996, 5.651, 25.261], [3.996, 7.064, 27.26], [5.994, 8.477, 27.26], [5.994, 9.889, 25.261], [3.996, 5.651, 29.258], [3.996, 7.064, 31.257], [5.994, 8.477, 31.257], [5.994, 9.889, 29.258]]}, "superlattice_after_relaxing": {"cell_A": [[7.992, 0.0, 0.0], [0.0, 11.302, 0.0], [0.0, 0.0, 32.256]], "symbols": ["Zn", "Se", "Zn", "Se", "Zn", "Se", "Zn", "Se", "Zn", "Se", "Zn", "Se", "Zn", "Se", "Zn", "Se", "Zn", "Se", "Zn", "Se", "Cd", "Se", "Zn", "Se", "Zn", "Se", "Zn", "Se", "Zn", "Se", "Cd", "Se", "Zn", "Se", "Zn", "Se", "Zn", "Se", "Zn", "Se", "Zn", "Se", "Zn", "Se", "Zn", "Se", "Zn", "Se", "Zn", "Se", "Zn", "Se", "Cd", "Se", "Zn", "Se", "Zn", "Se", "Zn", "Se", "Zn", "Se", "Cd", "Se", "Ge", "Ge", "Ge", "Ge", "Ge", "Ge", "Ge", "Ge", "Ge", "Ge", "Ge", "Ge", "Ge", "Ge", "Ge", "Ge", "Ge", "Ge", "Ge", "Ge", "Ge", "Ge", "Ge", "Ge", "Ge", "Ge", "Ge", "Ge", "Ge", "Ge", "Ge", "Ge", "Ge", "Ge", "Ge", "Ge", "Ge", "Ge", "Ge", "Ge", "Ge", "Ge", "Ge", "Ge", "Ge", "Ge", "Ge", "Ge", "Ge", "Ge", "Ge", "Ge", "Ge", "Ge", "Ge", "Ge", "Ge", "Ge", "Ge", "Ge", "Ge", "Ge", "Ge", "Ge"], "positions_A": [[0.008, -0.024, 0.978], [0.012, 1.274, 3.075], [1.978, 2.701, 3.009], [1.998, 4.17, 1.025], [0.026, -0.113, 5.082], [-0.002, 1.248, 7.12], [1.973, 2.693, 7.115], [1.999, 4.031, 5.056], [0.007, 5.639, 0.938], [0.005, 6.84, 3.075], [1.98, 8.267, 3.044], [2.002, 9.782, 1.076], [0.017, 5.451, 5.087], [0.086, 6.78, 7.123], [1.974, 8.295, 7.119], [1.893, 9.629, 5.077], [4.002, -0.042, 0.926], [3.997, 1.369, 2.926], [6.022, 2.702, 3.032], [6.006, 4.165, 1.037], [3.96, -0.096, 5.07], [3.996, 1.344, 7.231], [6.017, 2.703, 7.117], [5.992, 4.066, 5.075], [4.001, 5.644, 0.973], [3.997, 6.885, 3.102], [6.018, 8.254, 2.977], [6.003, 9.782, 1.036], [3.977, 5.46, 5.093], [3.889, 6.8, 7.126], [5.992, 8.328, 7.074], [6.093, 9.738, 4.895], [0.022, -0.122, 9.158], [0.011, 1.275, 11.171], [1.975, 2.702, 11.136], [1.983, 4.07, 9.135], [0.022, -0.146, 13.166], [-0.003, 1.305, 15.194], [1.958, 2.837, 15.322], [1.998, 4.035, 13.164], [0.012, 5.473, 9.162], [0.002, 6.861, 11.161], [1.98, 8.294, 11.121], [1.994, 9.722, 9.123], [0.015, 5.442, 13.17], [0.085, 6.835, 15.217], [1.973, 8.423, 15.312], [1.892, 9.612, 13.165], [3.968, -0.127, 9.174], [3.988, 1.363, 11.088], [6.017, 2.705, 11.132], [6.002, 4.098, 9.127], [3.966, -0.131, 13.221], [3.995, 1.416, 15.349], [6.029, 2.841, 15.304], [5.99, 4.066, 13.161], [3.976, 5.471, 9.172], [3.993, 6.893, 11.169], [6.011, 8.281, 11.098], [5.99, 9.818, 9.21], [3.977, 5.451, 13.162], [3.893, 6.86, 15.192], [5.995, 8.455, 15.332], [6.094, 9.705, 13.042], [0.022, 0.068, 17.372], [0.006, 1.605, 19.281], [1.995, 3.012, 19.325], [1.98, 4.264, 17.243], [-0.004, 0.153, 21.263], [0.001, 1.575, 23.261], [1.997, 2.993, 23.292], [1.995, 4.421, 21.307], [0.004, 0.164, 25.263], [0.005, 1.573, 27.261], [2.002, 2.986, 27.287], [1.999, 4.401, 25.29], [0.006, 0.18, 29.267], [0.006, 1.458, 31.348], [2.004, 2.853, 31.172], [2.003, 4.415, 29.281], [0.007, 5.67, 17.398], [-0.002, 7.26, 19.265], [1.999, 8.665, 19.273], [1.997, 9.937, 17.184], [-0.006, 5.824, 21.262], [-0.002, 7.228, 23.268], [1.998, 8.637, 23.287], [1.999, 10.047, 21.289], [0.003, 5.813, 25.262], [0.004, 7.22, 27.259], [2.002, 8.633, 27.289], [2.001, 10.05, 25.287], [0.007, 5.829, 29.264], [0.004, 7.128, 31.328], [2.006, 8.516, 31.178], [2.005, 10.073, 29.28], [3.964, 0.071, 17.421], [3.981, 1.603, 19.317], [5.988, 3.002, 19.281], [6.002, 4.291, 17.207], [3.997, 0.156, 21.288], [3.996, 1.58, 23.273], [5.996, 2.991, 23.284], [5.993, 4.402, 21.284], [3.998, 0.164, 25.264], [4.0, 1.577, 27.251], [5.999, 2.986, 27.285], [5.998, 4.401, 25.285], [4.002, 0.183, 29.246], [4.001, 1.454, 31.319], [5.999, 2.853, 31.178], [6.0, 4.415, 29.283], [3.979, 5.655, 17.362], [3.992, 7.243, 19.246], [5.987, 8.664, 19.309], [5.986, 10.034, 17.302], [3.999, 5.822, 21.256], [3.999, 7.228, 23.265], [5.995, 8.639, 23.309], [5.991, 10.043, 21.317], [3.998, 5.811, 25.262], [4.001, 7.22, 27.262], [5.999, 8.633, 27.289], [5.997, 10.055, 25.297], [4.001, 5.827, 29.271], [4.004, 7.119, 31.342], [5.998, 8.516, 31.159], [5.998, 10.074, 29.272]]}, "run_times": ["r²SCAN+rVV10 relaxation of a strained layer in VASP, 2 runs (4 to 32 atoms): 121 to 1,659 s each on 16 vCPUs (AMD EPYC).", "r²SCAN and HSE06 levels of a strained layer in VASP, 2 runs (4 to 32 atoms): 413 to 1,282 s each on 16 vCPUs (AMD EPYC).", "r²SCAN levels of a strained layer, without and with spin–orbit coupling, in VASP, 2 runs (4 to 32 atoms): 45 to 897 s each on 16 vCPUs (AMD EPYC).", "r²SCAN relaxation of the superlattice in VASP (128 atoms): 3,371 s on 60 vCPUs (AMD EPYC)."]}